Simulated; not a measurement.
{"formula": "Sc2Ru2Si2C", "space_group": "C2/m", "property": "orbital make-up of the electronic states", "method": {"name": "r²SCAN, with Löwdin's projections of the states", "program": "our DFT code", "known_error": "In our tests on 61 crystals, our DFT code and VASP agreed within 0.05 eV on a centre and 1 point on a share nine times in ten, but another choice of orbitals often changes a share by 10 to 60% of itself, and typically moves a centre by 0.1 eV, or by 0.3 for an early metal's d and 0.7 for a metal's p."}, "notes": ["Our DFT code projects the states on free atoms' orbitals, made orthogonal by Löwdin's method, and our own script averages over energy, so counts and shares are approximate.", "A shell's centre is the mean energy of the middle 80% of its filled states, over all its element's atoms, and its marks are the means around their 10% and 90% points. Its count includes its share of the bonds, so a formally empty shell has one too.", "Energies are from the Fermi level, and states are counted down to −12 eV, or −17 for Sc 3d, Si 3p and C 2p. A shell may have gaps between its marks, so its centre is a mean and needn't be a level. Weight in a distant band can pull a mark far out, and the centre too.", "Densities of states are of both spins, and are converged to about 5%, except beside narrow peaks and in dips. Those at the Fermi level are averaged over about 0.1 eV, so beside a steep edge they take in its tail.", "The rest of the states lies in shells that aren't named, such as most elements' outer s, or in no orbital, as between the atoms. Most metals' empty p shells aren't projected on, so their neighbours' counts and shares take in part of that weight.", "The d shell of Sc is wide enough to take in part of the neighbours' states, so its weight in the filled states and at the Fermi level can be too high."], "values": {"filled_shells": {"Sc 3d": {"electrons_per_atom": 1.8, "centre_eV": -2.29, "lower_mark_eV": -6.9, "upper_mark_eV": -0.3}, "Ru 4d": {"electrons_per_atom": 7.3, "centre_eV": -3.45, "lower_mark_eV": -6.1, "upper_mark_eV": -1.1}, "Si 3p": {"electrons_per_atom": 2.9, "centre_eV": -3.74, "lower_mark_eV": -6.5, "upper_mark_eV": -1.4}, "C 2p": {"electrons_per_atom": 3.1, "centre_eV": -4.73, "lower_mark_eV": -5.9, "upper_mark_eV": -1.8}}, "states_at_the_fermi_level_per_eV_per_atom": 0.5, "mean_states_per_eV_per_atom_in_ranges_from_the_fermi_level": {"−1.5 to 0 eV": 0.47, "−0.3 to 0 eV": 0.45, "0 to 0.3 eV": 0.47, "0 to 1.5 eV": 0.55}, "shares_at_the_fermi_level_percent": {"Sc 3d": 40, "Ru 4d": 32, "Si 3p": 15, "C 2p": 4, "the rest": 8}, "states_at_the_fermi_level_per_eV_per_atom_of_its_element": {"Sc 3d": 0.71, "Ru 4d": 0.57, "Si 3p": 0.27, "C 2p": 0.15}}, "structure": {"cell": {"a": 10.557, "b": 3.902, "c": 6.544, "beta": 127.9}, "sites": [["Sc", "4i", 0.4371, 0, 0.167], ["Ru", "4i", 0.2079, 0, 0.3073], ["Si", "4i", 0.1462, 0, 0.6077], ["C", "2a", 0, 0, 0]], "relaxed_in": "r²SCAN", "starting_structure": "a calculated one from the Alexandria database"}, "ground_state": {"method": "r²SCAN", "program": "our DFT code", "energy_above_hull_meV_per_atom": 71, "magnetic_order": "none"}, "notes_on_the_results": {"notes": ["Within 1.5 eV of the Fermi level the density of states, per eV and atom and averaged over about 0.1 eV, is highest (0.77) at +0.85 eV. Within 1.5 eV of the Fermi level it is lowest (0.31) at +0.40 eV."]}, "run_times": {"this_property": ["Our DFT code, r²SCAN single point with density of states (7 atoms, 11×11×11 k-mesh, 20×20×20 k-mesh for the density of states): 45 s on 16 vCPUs (AMD EPYC)."]}}